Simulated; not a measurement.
{"formula": "La6Ru3Te", "space_group": "P2_1/m", "property": "orbital make-up of the electronic states", "method": {"name": "r²SCAN, with Löwdin's projections of the states", "program": "our DFT code", "known_error": "In our tests on 61 crystals, our DFT code and VASP agreed within 0.05 eV on a centre and 1 point on a share nine times in ten, but another choice of orbitals often changes a share by 10 to 60% of itself, and typically moves a centre by 0.1 eV, or by 0.3 for an early metal's d and 0.7 for a metal's p."}, "notes": ["Our DFT code projects the states on free atoms' orbitals, made orthogonal by Löwdin's method, and our own script averages over energy, so counts and shares are approximate.", "A shell's centre is the mean energy of the middle 80% of its filled states, over all its element's atoms, and its marks are the means around their 10% and 90% points. Its count includes its share of the bonds, so a formally empty shell has one too.", "Energies are from the Fermi level, and states are counted down to −12 eV, or −17 for La 5d, Te 5s and Te 5p. A shell may have gaps between its marks, so its centre is a mean and needn't be a level. Weight in a distant band can pull a mark far out, and the centre too.", "Densities of states are of both spins, and are converged to about 5%, except beside narrow peaks and in dips. Those at the Fermi level are averaged over about 0.1 eV, so beside a steep edge they take in its tail.", "The rest of the states lies in shells that aren't named, such as most elements' outer s, or in no orbital, as between the atoms. Most metals' empty p shells aren't projected on, so their neighbours' counts and shares take in part of that weight.", "The d shell of La is wide enough to take in part of the neighbours' states, so its weight in the filled states and at the Fermi level can be too high.", "The f shell of La is empty in the free atom, so its count is mixed in from other states, and its weight in the filled states and at the Fermi level depends much on the projection.", "These states are calculated without spin–orbit coupling, which would split Te 5p."], "structure": {"cell": {"a": 12.194, "b": 4.318, "c": 12.003, "beta": 108.47}, "sites": [["La", "2e", 0.0422, 0.25, 0.4046], ["La", "2e", 0.1049, 0.25, 0.9492], ["La", "2e", 0.3539, 0.25, 0.5639], ["La", "2e", 0.5666, 0.25, 0.9107], ["La", "2e", 0.7502, 0.25, 0.2257], ["La", "2e", 0.8031, 0.25, 0.7361], ["Ru", "2e", 0.0152, 0.25, 0.1705], ["Ru", "2e", 0.3474, 0.25, 0.8881], ["Ru", "2e", 0.8126, 0.25, 0.4943], ["Te", "2e", 0.424, 0.25, 0.3126]], "relaxed_in": "r²SCAN", "starting_structure": "a calculated one from the Alexandria database"}, "values": {"filled_shells": {"La 5d": {"electrons_per_atom": 2.1, "centre_eV": -1.87, "lower_mark_eV": -3.5, "upper_mark_eV": -0.4}, "La 4f": {"electrons_per_atom": 0.2, "centre_eV": -1.74, "lower_mark_eV": -2.6, "upper_mark_eV": -0.7}, "Ru 4d": {"electrons_per_atom": 7.4, "centre_eV": -1.91, "lower_mark_eV": -2.7, "upper_mark_eV": -1.3}, "Te 5s": {"electrons_per_atom": 1.7, "centre_eV": -11.71, "lower_mark_eV": -11.8, "upper_mark_eV": -11.5}, "Te 5p": {"electrons_per_atom": 4.5, "centre_eV": -3.48, "lower_mark_eV": -4.1, "upper_mark_eV": -2.0}}, "states_at_the_fermi_level_per_eV_per_atom": 0.49, "mean_states_per_eV_per_atom_in_ranges_from_the_fermi_level": {"−1.5 to 0 eV": 0.78, "−0.3 to 0 eV": 0.54, "0 to 0.3 eV": 0.52, "0 to 1.5 eV": 0.94}, "shares_at_the_fermi_level_percent": {"La 5d": 64, "Ru 4d": 10, "La 4f": 4, "Te 5p": 2, "the rest": 19}, "states_at_the_fermi_level_per_eV_per_atom_of_its_element": {"La 5d": 0.53, "La 4f": 0.036, "Ru 4d": 0.16, "Te 5s": 0.007, "Te 5p": 0.078}}, "ground_state": {"method": "r²SCAN", "program": "our DFT code", "energy_above_hull_meV_per_atom": 31, "magnetic_order": "none"}, "notes_on_the_results": {"notes": ["Within 1.5 eV of the Fermi level the density of states, per eV and atom and averaged over about 0.1 eV, is highest (2.60) at the lower end of that range. Within 1.5 eV of the Fermi level it is lowest (0.44) at −0.45 eV."]}, "run_times": {"this_property": ["Our DFT code, r²SCAN single point with density of states (20 atoms, 72 k-points, 540-point k-mesh for the density of states): 2.8 min on 16 vCPUs (AMD EPYC)."]}}